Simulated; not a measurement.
{"material": "PtBi on SiGe(110)", "family": "metallic compounds on silicon and germanium", "design": {"semiconductor": "SiGe", "face": "(110)", "contact": "PtBi"}, "name": "PtBi on SiGe(110)", "semiconductor": "SiGe", "semiconductor_face": "(110)", "contact": "PtBi", "contact_structure": "relaxed from COD 9008911", "contact_space_group": "P6_3/mmc", "spin": "none, so any magnetic order is left out", "terminating_element": null, "segregated_element": null, "method": "Periodic cells of alternating semiconductor and contact, each with two interfaces and its own orientation of the contact, which takes the strain. The learned potential PET-MAD chose each cell's endings and arrangement. Our DFT code then relaxed all but the semiconductor's middle in r²SCAN (PAW, 480 eV). A barrier joins r²SCAN's Fermi level to the bulk's HSE06 band edges through the electrostatic potential in that middle, with spin–orbit coupling in the valence edge. It and the interface energy are means of the cell's two interfaces. The interface energy is against the bulk semiconductor and the strained contact, whose strain energy is the learned potential's, at the chemical potentials given, which are in the middle of any range that is left free, and against the pure element for any added atoms. That with no reservoir has each cell at the potentials that favour it least, of those that the two crystals allow. A relaxation has settled once its forces are under 0.12 eV/Å and the next step promises under 0.03 eV, or once they are under 0.35 eV/Å and two steps have gained under 0.03 eV.", "check_against_measurements": {"summary": "This method failed its comparison with measurements on such contacts. Against published barriers of 12 compound contacts on Si and Ge, half of them sputtered nitrides and most with one reading, it was 0.30 eV off (root mean square). The difference between two contacts was 0.36 eV off, which is worse than the 0.26 eV of predicting none, and had the right sign in only 7 of 18 pairs that differ by 0.2 eV or more. Three of the nitrides, including the worst miss, had an amorphous layer at the interface, which the calculation lacks, but it fails without them too. SiGe and interface energies are unchecked. So these values are this method's, and aren't known to be a real contact's.", "properties": {}}, "notes": ["every interface is clean and at 0 K; the search lets the outer 3 to 4 Å of each crystal mix, which for a reactive metal can take up most or all of the contact, as that may be only 11 Å thick", "the search is short and can miss the lowest arrangement, and the barriers have no image lowering or band bending", "the k-mesh is shifted to leave out the zone's centre, so states at a band's very edge aren't sampled; a negative barrier means that the Fermi level lies in the band, and its size is rough", "VASP supplied the band edges' small steps from the k-mesh to the true extrema, and the spin–orbit shift", "SiGe is an ordered crystal, which stands for the alloy with equal parts"], "caution": "Some of these results are doubtful; see the notes after them.", "electron_barrier_eV": 0.84, "hole_barrier_eV": 0.19, "hse06_band_gap_eV": 1.03, "interface_energy_J_per_m2": 0.24, "interface_energy_with_no_reservoir_J_per_m2": 0.42, "values_are": "means over the cells", "cells_without_a_result": 0, "barrier_standard_error_eV": 0.1, "barrier_standard_error_is": "from the 0.14 eV by which such a contact's cells usually scatter", "chemical_potentials_against_the_elements_eV": {"Si": 0.01, "Ge": 0.01, "Pt": -0.28, "Bi": -0.28}, "cells": [{"contact_face": "(0001)", "contact_strains_percent": [3.4, 1.3], "area_angstrom2": 87.0, "formula": "Bi30Ge52Pt38Si51", "electron_barrier_eV": 0.83, "hole_barrier_eV": 0.2, "interface_energy_J_per_m2": 0.24, "k_mesh": [4, 2, 1], "largest_force_eV_per_angstrom": 0.077, "relaxation_settled": true, "thickest_mixed_layer_angstrom": 2.1, "contact_atoms": 68, "contact_atoms_over_3.6_angstrom_from_the_semiconductors": 42, "structure_from_the_learned_potential": {"lattice_angstrom": [[-7.841, 0.0, 0.0], [-3.921, -11.089, 0.0], [-3.499, -5.159, 43.05]], "species": ["Pt", "Pt", "Pt", "Pt", "Bi", "Bi", "Bi", "Bi", "Bi", "Ge", "Pt", "Ge", "Si", "Ge", "Si", "Pt", "Si", "Pt", "Ge", "Pt", "Pt", "Pt", "Pt", "Si", "Ge", "Si", "Ge", "Si", "Ge", "Si", "Ge", "Ge", "Ge", "Si", "Si", "Ge", "Si", "Ge", "Si", "Si", "Si", "Si", "Si", "Ge", "Ge", "Ge", "Ge", "Si", "Si", "Si", "Si", "Ge", "Ge", "Ge", "Ge", "Si", "Si", "Si", "Si", "Ge", "Ge", "Ge", "Ge", "Si", "Si", "Si", "Si", "Ge", "Ge", "Ge", "Ge", "Si", "Si", "Si", "Si", "Ge", "Ge", "Ge", "Ge", "Si", "Si", "Si", "Si", "Ge", "Ge", "Ge", "Ge", "Si", "Si", "Si", "Si", "Ge", "Ge", "Ge", "Ge", "Si", "Si", "Ge", "Ge", "Si", "Ge", "Ge", "Si", "Ge", "Ge", "Si", "Ge", "Si", "Si", "Si", "Ge", "Si", "Si", "Pt", "Si", "Pt", "Ge", "Ge", "Ge", "Si", "Ge", "Pt", "Pt", "Pt", "Pt", "Pt", "Bi", "Bi", "Bi", "Bi", "Bi", "Pt", "Pt", "Pt", "Pt", "Pt", "Bi", "Bi", "Bi", "Bi", "Bi", "Pt", "Pt", "Pt", "Pt", "Pt", "Bi", "Bi", "Bi", "Bi", "Bi", "Pt", "Pt", "Pt", "Pt", "Pt", "Bi", "Bi", "Bi", "Bi", "Bi", "Pt", "Pt", "Pt", "Pt", "Pt", "Bi", "Bi", "Bi", "Bi", "Bi"], "cartesian_positions_angstrom": [[-6.437, -3.353, -16.096], [-6.673, -7.818, -15.899], [-2.558, -5.684, -15.789], [-2.441, -0.895, -15.526], [-8.891, -3.252, -14.876], [-5.462, -5.552, -14.746], [-9.228, -8.075, -14.518], [-4.929, -9.486, -14.352], [-5.068, -1.612, -14.434], [-2.722, -5.338, -13.407], [-6.921, -7.518, -13.129], [-2.434, -0.438, -13.053], [-3.76, -3.268, -12.515], [-7.973, -3.657, -12.19], [-5.893, -0.25, -12.045], [-4.986, -5.33, -11.914], [-8.261, -6.16, -11.828], [-2.651, -7.05, -11.614], [-5.15, -7.876, -11.558], [-7.821, -10.085, -11.536], [-3.623, -9.849, -11.425], [-5.806, -2.559, -11.507], [-1.996, -2.202, -11.306], [-4.006, -1.13, -10.438], [-9.528, -8.872, -10.246], [-0.586, -0.554, -10.191], [-5.944, -9.632, -9.904], [-3.68, -5.605, -9.874], [-5.855, -4.238, -9.675], [-7.877, -5.478, -9.637], [-1.925, -4.01, -9.607], [-7.836, -1.365, -7.928], [-3.942, -1.369, -7.937], [-5.861, -8.317, -7.884], [-9.785, -8.328, -7.881], [-3.894, -6.937, -7.871], [-5.864, -2.763, -7.795], [-7.835, -6.955, -7.774], [-1.971, -2.704, -7.672], [-7.838, -5.542, -5.853], [-3.928, -5.565, -5.894], [-3.922, 0.006, -5.946], [0.01, -0.008, -5.932], [-9.799, -9.705, -5.907], [-5.867, -9.698, -5.908], [-5.878, -4.164, -5.856], [-1.969, -4.184, -5.821], [-5.881, -2.772, -3.921], [-1.96, -2.772, -3.921], [-5.881, -8.317, -3.921], [-9.802, -8.317, -3.921], [-7.841, -6.931, -3.921], [-3.921, -6.931, -3.921], [-3.921, -1.386, -3.921], [-7.841, -1.386, -3.921], [-3.921, 0.0, -1.96], [0.0, 0.0, -1.96], [-3.921, -5.545, -1.96], [-7.841, -5.545, -1.96], [-5.881, -4.158, -1.96], [-1.96, -4.158, -1.96], [-5.881, -9.703, -1.96], [-9.802, -9.703, -1.96], [-5.881, -8.317, 0.0], [-9.802, -8.317, 0.0], [-1.96, -2.772, 0.0], [-5.881, -2.772, 0.0], [-3.921, -1.386, 0.0], [-7.841, -1.386, 0.0], [-3.921, -6.931, 0.0], [-7.841, -6.931, 0.0], [-3.921, -5.545, 1.96], [-7.841, -5.545, 1.96], [0.0, 0.0, 1.96], [-3.921, 0.0, 1.96], [-5.881, -9.703, 1.96], [-9.802, -9.703, 1.96], [-1.96, -4.158, 1.96], [-5.881, -4.158, 1.96], [-1.96, -2.772, 3.921], [-5.881, -2.772, 3.921], [-9.802, -8.317, 3.921], [-5.881, -8.317, 3.921], [-3.921, -6.931, 3.921], [-7.841, -6.931, 3.921], [-7.841, -1.386, 3.921], [-3.921, -1.386, 3.921], [-0.002, -0.01, 5.907], [-3.92, -0.002, 5.891], [-7.839, -5.554, 5.903], [-3.936, -5.551, 5.886], [-1.97, -4.17, 5.877], [-5.885, -4.157, 5.872], [-9.799, -9.709, 5.864], [-5.878, -9.7, 5.905], [-9.792, -8.287, 7.787], [-2.005, -2.755, 7.81], [-3.921, -6.955, 7.844], [-7.871, -1.436, 7.858], [-5.887, -2.784, 7.835], [-7.81, -6.945, 7.882], [-3.95, -1.352, 7.877], [-5.866, -8.354, 7.913], [-9.893, -9.722, 9.662], [-1.929, -4.144, 9.725], [-3.846, -5.56, 9.789], [-5.867, -4.207, 9.768], [-7.845, -5.563, 9.86], [-0.055, -0.098, 9.862], [-3.964, -0.012, 9.91], [-5.916, -9.67, 9.93], [-5.714, -2.755, 11.674], [-10.847, -9.188, 11.803], [-3.882, -1.273, 11.869], [-2.262, -3.263, 11.929], [-6.707, -0.621, 11.959], [-3.46, -6.302, 12.092], [-7.839, -6.338, 12.187], [-1.208, -1.123, 12.222], [-5.37, -8.802, 12.222], [-8.777, -10.288, 13.114], [-4.312, -3.975, 13.062], [-9.514, -7.854, 13.22], [-5.62, -6.649, 13.25], [-9.455, -4.918, 13.451], [-6.267, -10.563, 13.595], [-6.924, -4.142, 14.576], [-11.323, -10.929, 14.917], [-3.607, -1.913, 15.027], [-7.297, -8.351, 15.073], [-3.485, -6.426, 15.206], [-10.005, -8.709, 16.082], [-2.233, -4.094, 16.154], [-6.092, -6.176, 16.317], [-6.13, -1.926, 16.285], [-6.082, -10.777, 16.332], [-8.652, -6.228, 17.612], [-4.772, -4.065, 17.709], [-0.854, -1.951, 17.534], [-8.701, -10.788, 17.609], [-4.734, -8.601, 17.672], [-9.948, -8.489, 18.85], [-6.056, -6.338, 19.057], [-2.136, -4.097, 18.972], [-6.09, -1.875, 19.044], [-6.049, -10.801, 19.03], [-3.447, -6.32, 20.344], [-7.392, -4.109, 20.374], [-3.463, -1.892, 20.387], [-11.306, -10.76, 20.338], [-7.386, -8.552, 20.322], [-9.981, -8.537, 21.576], [-6.083, -6.324, 21.793], [-2.154, -4.11, 21.726], [-6.063, -1.896, 21.747], [-6.062, -10.768, 21.736], [-8.658, -6.3, 23.107], [-4.732, -4.136, 23.132], [-0.832, -1.915, 23.104], [-8.683, -10.759, 23.071], [-4.771, -8.514, 23.068], [-10.037, -8.506, 24.261], [-6.006, -6.314, 24.607], [-2.089, -4.08, 24.532], [-6.038, -1.947, 24.451], [-6.145, -10.785, 24.452], [-3.433, -6.226, 25.781], [-7.376, -4.14, 25.886], [-3.463, -1.906, 25.769], [-11.396, -10.786, 25.733], [-7.35, -8.561, 25.739]]}, "structure_relaxed_in_r2scan": {"lattice_angstrom": [[-7.841, 0.0, 0.0], [-3.921, -11.089, 0.0], [-3.476, -5.132, 43.042]], "species": ["Pt", "Pt", "Pt", "Pt", "Bi", "Bi", "Bi", "Bi", "Bi", "Ge", "Pt", "Ge", "Si", "Ge", "Si", "Pt", "Si", "Pt", "Ge", "Pt", "Pt", "Pt", "Pt", "Si", "Ge", "Si", "Ge", "Si", "Ge", "Si", "Ge", "Ge", "Ge", "Si", "Si", "Ge", "Si", "Ge", "Si", "Si", "Si", "Si", "Si", "Ge", "Ge", "Ge", "Ge", "Si", "Si", "Si", "Si", "Ge", "Ge", "Ge", "Ge", "Si", "Si", "Si", "Si", "Ge", "Ge", "Ge", "Ge", "Si", "Si", "Si", "Si", "Ge", "Ge", "Ge", "Ge", "Si", "Si", "Si", "Si", "Ge", "Ge", "Ge", "Ge", "Si", "Si", "Si", "Si", "Ge", "Ge", "Ge", "Ge", "Si", "Si", "Si", "Si", "Ge", "Ge", "Ge", "Ge", "Si", "Si", "Ge", "Ge", "Si", "Ge", "Ge", "Si", "Ge", "Ge", "Si", "Ge", "Si", "Si", "Si", "Ge", "Si", "Si", "Pt", "Si", "Pt", "Ge", "Ge", "Ge", "Si", "Ge", "Pt", "Pt", "Pt", "Pt", "Pt", "Bi", "Bi", "Bi", "Bi", "Bi", "Pt", "Pt", "Pt", "Pt", "Pt", "Bi", "Bi", "Bi", "Bi", "Bi", "Pt", "Pt", "Pt", "Pt", "Pt", "Bi", "Bi", "Bi", "Bi", "Bi", "Pt", "Pt", "Pt", "Pt", "Pt", "Bi", "Bi", "Bi", "Bi", "Bi", "Pt", "Pt", "Pt", "Pt", "Pt", "Bi", "Bi", "Bi", "Bi", "Bi"], "cartesian_positions_angstrom": [[-6.467, -3.387, -16.095], [-6.574, -7.84, -15.916], [-2.531, -5.702, -15.807], [-2.473, -0.925, -15.567], [-8.921, -3.272, -14.891], [-5.44, -5.562, -14.754], [-9.169, -8.049, -14.574], [-4.874, -9.49, -14.258], [-5.094, -1.616, -14.458], [-2.677, -5.372, -13.406], [-6.901, -7.494, -13.157], [-2.447, -0.419, -13.083], [-3.726, -3.29, -12.532], [-7.981, -3.652, -12.203], [-5.868, -0.251, -12.025], [-4.945, -5.326, -11.858], [-8.269, -6.148, -11.859], [-2.665, -7.08, -11.589], [-5.155, -7.897, -11.55], [-7.832, -10.067, -11.537], [-3.661, -9.934, -11.421], [-5.752, -2.567, -11.554], [-1.985, -2.176, -11.344], [-3.951, -1.097, -10.423], [-9.599, -8.915, -10.222], [-0.698, -0.537, -10.105], [-5.995, -9.609, -9.868], [-3.608, -5.645, -9.885], [-5.869, -4.228, -9.697], [-7.886, -5.464, -9.656], [-1.923, -3.978, -9.611], [-7.838, -1.364, -7.905], [-3.933, -1.349, -7.93], [-5.885, -8.3, -7.85], [-9.81, -8.333, -7.859], [-3.915, -6.924, -7.863], [-5.851, -2.756, -7.793], [-7.862, -6.941, -7.79], [-1.974, -2.708, -7.658], [-7.844, -5.538, -5.856], [-3.933, -5.555, -5.884], [-3.924, 0.012, -5.932], [0.01, -0.006, -5.915], [-9.801, -9.71, -5.892], [-5.872, -9.702, -5.896], [-5.885, -4.165, -5.862], [-1.976, -4.184, -5.818], [-5.881, -2.772, -3.921], [-1.96, -2.772, -3.921], [-5.881, -8.317, -3.921], [-9.802, -8.317, -3.921], [-7.841, -6.931, -3.921], [-3.921, -6.931, -3.921], [-3.921, -1.386, -3.921], [-7.841, -1.386, -3.921], [-3.921, 0.0, -1.96], [0.0, 0.0, -1.96], [-3.921, -5.545, -1.96], [-7.841, -5.545, -1.96], [-5.881, -4.158, -1.96], [-1.96, -4.158, -1.96], [-5.881, -9.703, -1.96], [-9.802, -9.703, -1.96], [-5.881, -8.317, 0.0], [-9.802, -8.317, 0.0], [-1.96, -2.772, 0.0], [-5.881, -2.772, 0.0], [-3.921, -1.386, 0.0], [-7.841, -1.386, 0.0], [-3.921, -6.931, 0.0], [-7.841, -6.931, 0.0], [-3.921, -5.545, 1.96], [-7.841, -5.545, 1.96], [0.0, 0.0, 1.96], [-3.921, 0.0, 1.96], [-5.881, -9.703, 1.96], [-9.802, -9.703, 1.96], [-1.96, -4.158, 1.96], [-5.881, -4.158, 1.96], [-1.96, -2.772, 3.921], [-5.881, -2.772, 3.921], [-9.802, -8.317, 3.921], [-5.881, -8.317, 3.921], [-3.921, -6.931, 3.921], [-7.841, -6.931, 3.921], [-7.841, -1.386, 3.921], [-3.921, -1.386, 3.921], [0.002, -0.007, 5.903], [-3.917, -0.003, 5.892], [-7.834, -5.542, 5.898], [-3.936, -5.546, 5.881], [-1.973, -4.17, 5.876], [-5.88, -4.154, 5.869], [-9.795, -9.712, 5.855], [-5.878, -9.702, 5.906], [-9.787, -8.265, 7.747], [-1.995, -2.753, 7.803], [-3.923, -6.95, 7.836], [-7.86, -1.439, 7.85], [-5.873, -2.787, 7.832], [-7.805, -6.934, 7.872], [-3.942, -1.345, 7.891], [-5.864, -8.353, 7.907], [-9.873, -9.676, 9.631], [-1.932, -4.134, 9.73], [-3.843, -5.559, 9.78], [-5.864, -4.213, 9.771], [-7.849, -5.561, 9.853], [0.01, -0.069, 9.811], [-3.96, 0.019, 9.898], [-5.884, -9.68, 9.932], [-5.749, -2.746, 11.655], [-10.798, -9.153, 11.766], [-3.939, -1.25, 11.867], [-2.308, -3.26, 11.927], [-6.782, -0.636, 11.931], [-3.496, -6.245, 12.119], [-7.828, -6.354, 12.177], [-1.236, -1.167, 12.327], [-5.336, -8.826, 12.217], [-8.772, -10.254, 13.085], [-4.35, -3.945, 13.068], [-9.5, -7.828, 13.234], [-5.636, -6.699, 13.308], [-9.469, -4.923, 13.452], [-6.266, -10.552, 13.608], [-6.941, -4.089, 14.572], [-11.301, -10.952, 14.959], [-3.609, -1.922, 15.035], [-7.312, -8.399, 15.143], [-3.463, -6.445, 15.234], [-10.012, -8.72, 16.102], [-2.249, -4.105, 16.163], [-6.085, -6.171, 16.257], [-6.11, -1.957, 16.299], [-6.033, -10.78, 16.335], [-8.628, -6.22, 17.618], [-4.762, -4.082, 17.725], [-0.841, -1.951, 17.561], [-8.676, -10.768, 17.634], [-4.717, -8.603, 17.695], [-9.945, -8.473, 18.86], [-6.068, -6.329, 18.999], [-2.118, -4.096, 18.963], [-6.106, -1.85, 19.033], [-6.054, -10.824, 19.028], [-3.455, -6.32, 20.341], [-7.387, -4.114, 20.36], [-3.475, -1.894, 20.382], [-11.319, -10.742, 20.354], [-7.388, -8.558, 20.321], [-9.962, -8.519, 21.591], [-6.05, -6.335, 21.741], [-2.137, -4.108, 21.7], [-6.069, -1.92, 21.728], [-6.066, -10.812, 21.744], [-8.64, -6.318, 23.072], [-4.731, -4.129, 23.08], [-0.828, -1.924, 23.083], [-8.685, -10.774, 23.07], [-4.741, -8.519, 23.049], [-10.018, -8.522, 24.284], [-6.007, -6.316, 24.542], [-2.125, -4.096, 24.494], [-6.045, -1.969, 24.429], [-6.155, -10.778, 24.447], [-3.468, -6.202, 25.763], [-7.387, -4.137, 25.852], [-3.478, -1.902, 25.737], [-11.374, -10.806, 25.697], [-7.347, -8.55, 25.694]]}}, {"contact_face": "(10-11)", "contact_strains_percent": [3.4, -4.7], "area_angstrom2": 87.0, "formula": "Bi24Ge49Pt29Si51", "electron_barrier_eV": 0.85, "hole_barrier_eV": 0.18, "interface_energy_J_per_m2": 0.24, "rough_electron_barriers_at_the_semiconductors_upper_and_lower_faces_from_the_field_in_its_middle_eV": [0.9, 0.8], "k_mesh": [4, 2, 1], "largest_force_eV_per_angstrom": 0.07, "relaxation_settled": true, "thickest_mixed_layer_angstrom": 0.6, "contact_atoms": 53, "contact_atoms_over_3.6_angstrom_from_the_semiconductors": 27, "structure_from_the_learned_potential": {"lattice_angstrom": [[3.921, 5.545, 0.0], [-11.762, 5.545, 0.0], [-3.208, 4.023, 38.145]], "species": ["Pt", "Pt", "Pt", "Bi", "Bi", "Bi", "Bi", "Pt", "Bi", "Pt", "Bi", "Pt", "Pt", "Pt", "Si", "Si", "Si", "Ge", "Ge", "Pt", "Pt", "Si", "Si", "Ge", "Ge", "Ge", "Si", "Ge", "Si", "Ge", "Ge", "Si", "Si", "Si", "Si", "Ge", "Ge", "Si", "Si", "Si", "Si", "Ge", "Ge", "Ge", "Ge", "Si", "Si", "Si", "Si", "Ge", "Ge", "Ge", "Ge", "Si", "Si", "Si", "Si", "Ge", "Ge", "Ge", "Ge", "Si", "Si", "Si", "Si", "Ge", "Ge", "Ge", "Ge", "Si", "Si", "Si", "Si", "Ge", "Ge", "Ge", "Ge", "Si", "Si", "Si", "Si", "Ge", "Ge", "Ge", "Ge", "Si", "Si", "Si", "Si", "Ge", "Ge", "Ge", "Ge", "Ge", "Si", "Si", "Ge", "Ge", "Si", "Ge", "Si", "Si", "Ge", "Ge", "Si", "Si", "Ge", "Si", "Ge", "Si", "Ge", "Si", "Pt", "Ge", "Ge", "Si", "Pt", "Si", "Pt", "Pt", "Pt", "Bi", "Pt", "Pt", "Bi", "Bi", "Bi", "Bi", "Bi", "Pt", "Pt", "Pt", "Bi", "Bi", "Bi", "Pt", "Pt", "Pt", "Bi", "Bi", "Bi", "Pt", "Pt", "Pt", "Bi", "Bi", "Bi", "Pt", "Pt", "Pt", "Bi", "Bi", "Bi"], "cartesian_positions_angstrom": [[0.567, 1.107, -15.708], [-2.124, 4.891, -15.559], [-4.718, 8.6, -15.543], [-4.224, 3.433, -14.343], [-6.78, 7.183, -14.25], [2.361, 5.214, -14.252], [-0.678, 3.001, -13.966], [-9.528, 7.982, -13.928], [-3.098, 6.93, -13.771], [-6.855, 4.353, -13.828], [-9.676, 5.149, -13.807], [-0.332, 5.839, -13.598], [-5.131, 5.929, -12.17], [-7.737, 9.53, -12.066], [0.08, 7.09, -11.741], [1.948, 2.977, -11.665], [-5.813, 8.193, -11.549], [-7.678, 3.968, -11.493], [-0.131, 4.316, -11.422], [-2.419, 3.369, -11.371], [-5.303, 3.314, -11.351], [-3.746, 5.214, -10.263], [-7.835, 10.916, -10.169], [-9.884, 6.902, -9.871], [-1.829, 1.442, -9.838], [-2.025, 7.006, -9.798], [-7.876, 5.586, -9.748], [-5.794, 6.735, -9.66], [0.028, 5.744, -9.519], [-7.848, 9.702, -7.996], [-3.899, 4.196, -7.967], [-9.802, 8.279, -7.888], [-1.951, 2.782, -7.847], [-5.886, 2.824, -7.836], [-5.87, 8.306, -7.834], [-7.868, 4.178, -7.805], [0.022, 4.137, -7.742], [-7.85, 5.557, -5.861], [-3.912, 5.531, -5.934], [0.002, -0.043, -5.952], [0.004, 5.57, -5.842], [-5.877, 6.927, -5.872], [-1.962, 6.949, -5.886], [-9.812, 6.928, -5.891], [-1.939, 1.382, -5.883], [-5.881, 8.317, -3.921], [-5.881, 2.772, -3.921], [1.96, 2.772, -3.921], [-1.96, 2.772, -3.921], [-7.841, 4.158, -3.921], [-3.921, 4.158, -3.921], [-7.841, 9.703, -3.921], [0.0, 4.158, -3.921], [-7.841, 5.545, -1.96], [-3.921, 5.545, -1.96], [0.0, 0.0, -1.96], [0.0, 5.545, -1.96], [-5.881, 6.931, -1.96], [-1.96, 6.931, -1.96], [-9.802, 6.931, -1.96], [-1.96, 1.386, -1.96], [-5.881, 8.317, 0.0], [-5.881, 2.772, 0.0], [1.96, 2.772, 0.0], [-1.96, 2.772, 0.0], [-7.841, 4.158, 0.0], [-3.921, 4.158, 0.0], [-7.841, 9.703, 0.0], [0.0, 4.158, 0.0], [-7.841, 5.545, 1.96], [-3.921, 5.545, 1.96], [0.0, 0.0, 1.96], [0.0, 5.545, 1.96], [-5.881, 6.931, 1.96], [-1.96, 6.931, 1.96], [-9.802, 6.931, 1.96], [-1.96, 1.386, 1.96], [-5.881, 8.317, 3.921], [-5.881, 2.772, 3.921], [1.96, 2.772, 3.921], [-1.96, 2.772, 3.921], [-7.841, 4.158, 3.921], [-3.921, 4.158, 3.921], [-7.841, 9.703, 3.921], [0.0, 4.158, 3.921], [-7.849, 5.542, 5.927], [-3.949, 5.542, 5.887], [0.016, -0.02, 5.906], [0.008, 5.55, 5.853], [-5.889, 6.955, 5.93], [-1.983, 6.918, 5.854], [-9.791, 6.938, 5.923], [-1.946, 1.369, 5.847], [0.05, 4.114, 7.757], [-1.953, 2.804, 7.749], [-5.962, 2.784, 7.781], [-3.971, 4.114, 7.818], [-7.82, 9.701, 7.899], [-5.872, 8.313, 7.952], [-7.873, 4.226, 7.961], [-9.76, 8.27, 7.952], [0.009, 5.619, 9.586], [-2.047, 6.808, 9.577], [-1.9, 1.415, 9.656], [-7.818, 11.1, 9.871], [-3.971, 5.351, 9.885], [-5.877, 6.953, 9.982], [-7.839, 5.535, 10.056], [-9.813, 6.995, 10.056], [-1.79, 7.896, 11.661], [-0.142, 4.526, 11.682], [-1.907, 2.724, 11.669], [-4.0, 4.016, 11.892], [-7.892, 9.85, 11.925], [-7.687, 3.876, 11.932], [1.764, 2.988, 12.041], [-5.85, 8.118, 12.197], [-4.43, 6.252, 12.435], [0.336, 6.888, 12.654], [-2.162, 5.867, 12.972], [-0.73, 1.114, 13.158], [-7.594, 7.082, 14.201], [1.45, 2.392, 14.293], [-7.863, 4.29, 14.37], [-5.072, 3.573, 14.557], [1.301, 5.311, 14.683], [-10.546, 5.109, 14.646], [-1.39, 3.353, 14.831], [-3.824, 7.117, 15.064], [-8.51, 9.155, 16.037], [-6.034, 5.714, 16.145], [-3.421, 1.967, 16.25], [1.192, 2.328, 17.416], [-1.421, 6.098, 17.609], [-8.005, 4.248, 17.509], [-1.482, 3.256, 17.726], [-4.19, 6.88, 17.846], [-6.83, 10.588, 17.674], [2.269, 5.914, 18.012], [-4.295, 4.056, 18.058], [-6.936, 7.742, 17.984], [-2.402, 8.2, 19.385], [-8.956, 6.321, 19.316], [0.286, 4.495, 19.361], [-1.736, 3.056, 20.663], [-4.421, 6.769, 20.708], [-6.969, 10.479, 20.762], [-4.532, 3.892, 21.0], [-7.147, 7.593, 20.918], [2.096, 5.768, 20.937], [-0.666, 6.602, 21.168], [-7.266, 4.736, 21.207], [1.909, 2.913, 21.216]]}, "structure_relaxed_in_r2scan": {"lattice_angstrom": [[3.921, 5.545, 0.0], [-11.762, 5.545, 0.0], [-3.174, 4.006, 38.123]], "species": ["Pt", "Pt", "Pt", "Bi", "Bi", "Bi", "Bi", "Pt", "Bi", "Pt", "Bi", "Pt", "Pt", "Pt", "Si", "Si", "Si", "Ge", "Ge", "Pt", "Pt", "Si", "Si", "Ge", "Ge", "Ge", "Si", "Ge", "Si", "Ge", "Ge", "Si", "Si", "Si", "Si", "Ge", "Ge", "Si", "Si", "Si", "Si", "Ge", "Ge", "Ge", "Ge", "Si", "Si", "Si", "Si", "Ge", "Ge", "Ge", "Ge", "Si", "Si", "Si", "Si", "Ge", "Ge", "Ge", "Ge", "Si", "Si", "Si", "Si", "Ge", "Ge", "Ge", "Ge", "Si", "Si", "Si", "Si", "Ge", "Ge", "Ge", "Ge", "Si", "Si", "Si", "Si", "Ge", "Ge", "Ge", "Ge", "Si", "Si", "Si", "Si", "Ge", "Ge", "Ge", "Ge", "Ge", "Si", "Si", "Ge", "Ge", "Si", "Ge", "Si", "Si", "Ge", "Ge", "Si", "Si", "Ge", "Si", "Ge", "Si", "Ge", "Si", "Pt", "Ge", "Ge", "Si", "Pt", "Si", "Pt", "Pt", "Pt", "Bi", "Pt", "Pt", "Bi", "Bi", "Bi", "Bi", "Bi", "Pt", "Pt", "Pt", "Bi", "Bi", "Bi", "Pt", "Pt", "Pt", "Bi", "Bi", "Bi", "Pt", "Pt", "Pt", "Bi", "Bi", "Bi", "Pt", "Pt", "Pt", "Bi", "Bi", "Bi"], "cartesian_positions_angstrom": [[0.612, 1.056, -15.701], [-2.139, 4.897, -15.549], [-4.745, 8.608, -15.543], [-4.278, 3.506, -14.298], [-6.825, 7.214, -14.232], [2.306, 5.238, -14.269], [-0.665, 2.981, -13.987], [-9.562, 7.988, -13.915], [-3.089, 6.93, -13.777], [-6.898, 4.385, -13.83], [-9.669, 5.13, -13.798], [-0.372, 5.824, -13.536], [-5.107, 5.928, -12.171], [-7.731, 9.531, -12.042], [0.06, 7.072, -11.682], [1.945, 3.0, -11.644], [-5.791, 8.22, -11.562], [-7.661, 3.967, -11.497], [-0.141, 4.303, -11.414], [-2.413, 3.351, -11.321], [-5.302, 3.316, -11.304], [-3.713, 5.19, -10.269], [-7.847, 10.921, -10.132], [-9.897, 6.907, -9.861], [-1.839, 1.427, -9.789], [-2.04, 6.996, -9.774], [-7.892, 5.585, -9.749], [-5.814, 6.747, -9.682], [0.028, 5.736, -9.491], [-7.847, 9.693, -7.987], [-3.897, 4.197, -7.973], [-9.806, 8.284, -7.871], [-1.944, 2.778, -7.82], [-5.879, 2.818, -7.819], [-5.854, 8.305, -7.827], [-7.856, 4.18, -7.809], [0.02, 4.134, -7.726], [-7.848, 5.553, -5.86], [-3.905, 5.532, -5.936], [0.01, -0.042, -5.943], [0.008, 5.574, -5.834], [-5.872, 6.921, -5.87], [-1.958, 6.951, -5.88], [-9.807, 6.926, -5.887], [-1.935, 1.378, -5.873], [-5.881, 8.317, -3.921], [-5.881, 2.772, -3.921], [1.96, 2.772, -3.921], [-1.96, 2.772, -3.921], [-7.841, 4.158, -3.921], [-3.921, 4.158, -3.921], [-7.841, 9.703, -3.921], [0.0, 4.158, -3.921], [-7.841, 5.545, -1.96], [-3.921, 5.545, -1.96], [0.0, 0.0, -1.96], [0.0, 5.545, -1.96], [-5.881, 6.931, -1.96], [-1.96, 6.931, -1.96], [-9.802, 6.931, -1.96], [-1.96, 1.386, -1.96], [-5.881, 8.317, 0.0], [-5.881, 2.772, 0.0], [1.96, 2.772, 0.0], [-1.96, 2.772, 0.0], [-7.841, 4.158, 0.0], [-3.921, 4.158, 0.0], [-7.841, 9.703, 0.0], [0.0, 4.158, 0.0], [-7.841, 5.545, 1.96], [-3.921, 5.545, 1.96], [0.0, 0.0, 1.96], [0.0, 5.545, 1.96], [-5.881, 6.931, 1.96], [-1.96, 6.931, 1.96], [-9.802, 6.931, 1.96], [-1.96, 1.386, 1.96], [-5.881, 8.317, 3.921], [-5.881, 2.772, 3.921], [1.96, 2.772, 3.921], [-1.96, 2.772, 3.921], [-7.841, 4.158, 3.921], [-3.921, 4.158, 3.921], [-7.841, 9.703, 3.921], [0.0, 4.158, 3.921], [-7.844, 5.547, 5.916], [-3.944, 5.542, 5.88], [0.018, -0.019, 5.898], [0.007, 5.544, 5.856], [-5.883, 6.953, 5.919], [-1.98, 6.916, 5.849], [-9.789, 6.936, 5.914], [-1.946, 1.364, 5.844], [0.05, 4.099, 7.756], [-1.951, 2.789, 7.75], [-5.951, 2.784, 7.767], [-3.961, 4.102, 7.799], [-7.814, 9.701, 7.885], [-5.858, 8.326, 7.92], [-7.86, 4.23, 7.944], [-9.754, 8.269, 7.936], [-0.007, 5.599, 9.575], [-2.046, 6.81, 9.568], [-1.914, 1.385, 9.656], [-7.809, 11.096, 9.845], [-3.97, 5.359, 9.838], [-5.861, 6.947, 9.925], [-7.828, 5.536, 10.05], [-9.808, 7.003, 10.047], [-1.798, 7.858, 11.679], [-0.168, 4.514, 11.688], [-1.93, 2.713, 11.661], [-4.015, 4.007, 11.831], [-7.864, 9.827, 11.883], [-7.701, 3.865, 11.932], [1.777, 3.002, 12.022], [-5.861, 8.083, 12.158], [-4.478, 6.212, 12.436], [0.323, 6.877, 12.647], [-2.205, 5.888, 13.047], [-0.755, 1.147, 13.209], [-7.601, 7.104, 14.212], [1.456, 2.384, 14.283], [-7.876, 4.298, 14.387], [-5.093, 3.573, 14.58], [1.293, 5.318, 14.694], [-10.532, 5.103, 14.596], [-1.406, 3.398, 14.833], [-3.812, 7.118, 15.088], [-8.494, 9.176, 16.035], [-6.034, 5.709, 16.141], [-3.406, 1.963, 16.25], [1.191, 2.336, 17.421], [-1.445, 6.12, 17.611], [-8.006, 4.279, 17.527], [-1.468, 3.258, 17.701], [-4.213, 6.888, 17.868], [-6.838, 10.594, 17.7], [2.279, 5.903, 17.978], [-4.277, 4.062, 18.056], [-6.909, 7.741, 17.98], [-2.42, 8.217, 19.394], [-8.948, 6.336, 19.289], [0.277, 4.497, 19.367], [-1.755, 3.057, 20.646], [-4.45, 6.781, 20.718], [-6.978, 10.489, 20.786], [-4.535, 3.92, 20.993], [-7.162, 7.613, 20.934], [2.084, 5.777, 20.934], [-0.665, 6.616, 21.122], [-7.267, 4.743, 21.157], [1.92, 2.928, 21.198]]}}], "notes_on_the_results": {"notes": ["at hole barriers under 0.13 eV the Fermi level is inside r²SCAN's own valence band, whose holes may hold the barrier up", "in 1 of its 2 cells the two crystals have mixed, so the interface isn't abrupt: the barrier there is that of the mixed layer found, and not of the contact's own crystal and face, and the interface energy includes the heat of that reaction, as far as this thin cell and short search let it go", "the search could add or remove atoms at the chemical potentials given, as if from a reservoir, and the interface energy includes what that gained; had the two crystals been their only source, with pure elements left over, the same cells would give 0.42 J/m², or less if those elements reacted in turn"]}, "run_times": ["structure search with the learned potential PET-MAD, 2 runs (153 to 171 atoms): 659 to 888 s each on 16 vCPUs (AMD EPYC).", "r²SCAN relaxation in our DFT code, 2 runs (153 to 171 atoms): 133 to 257 s each on 16 vCPUs (AMD EPYC).", "r²SCAN single point in our DFT code (171 atoms): 1,951 s on 16 vCPUs (Intel Xeon).", "r²SCAN single point in our DFT code (153 atoms): 159 s on 16 vCPUs (Intel Xeon)."]}